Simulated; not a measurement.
{"material": "amorphous Ga₀.₈Hf₀.₂O₁.₆ on monolayer WSe₂", "family": "amorphous insulators on monolayer channels", "design": {"channel": "WSe2", "host": "Ga", "guest": "Hf", "share": 0.2, "nitrogen": 0}, "what": "one periodic stack of amorphous Ga₀.₈Hf₀.₂O₁.₆ and monolayer WSe₂, with two interfaces", "formula": "Ga44Hf11W12H8O92Se24", "method": "A stack is periodic, with one perfect trigonal prismatic sheet of 12 formula units between the two faces of a film of the insulator. The film was melted and quenched alone by the learned potential PET-MAD, with every mass set to 25 u, and four hydrogens on each face, which extra anions balance (two H₂O in an oxide). Restraints kept it within 21 Å, the anions apart, and each hydrogen on an anion near its face. That potential, with D3's dispersion, laid the sheet on the film and set the stack's height. Then r²SCAN+rVV10 relaxed its atoms for up to about eight steps at Γ, and r²SCAN at one other k-point lined up the sheet and the film's middle by the potentials at their atoms. The insulator's edges are medians over 6 cells of the glass alone, which PET-MAD quenched and r²SCAN relaxed. They are from PBE0 with 1/ε∞ of exact exchange, in one snapshot of PET-MAD's zero-point and 300 K vibrations. The sheet is cut from the 2H crystal, as r²SCAN+rVV10 relaxes that. Its edges are the free sheet's in HSE06, each moved as spin–orbit coupling moves r²SCAN's. The code is our DFT code, but for the crystal, the spin–orbit shifts and the glass's ε∞, which are VASP's.", "check_against_measurements": {"summary": "This method failed its check, against 20 barriers for holes by photoemission on MoS₂ and WS₂ of one or more layers. A change of insulator was 1.31 eV off (root mean square), where 0.5 was allowed and predicting no change gives 1.28. The values were 1.0 eV off, and the worst, one each of TiO₂ and ZnO, 2.5 eV. Three changes of channel on silica were 0.95 eV off, against 0.57. Six conduction edges by internal photoemission were from 0.4 eV too low to 1.4 eV too high. These figures are from before hydrogen was tethered to the anions in the melt. The channel's gap, which the barrier for electrons subtracts, is unchecked, as are the density, the permittivity and the bonds.", "properties": {}}, "caveats": ["The barriers rest on the dipoles of the film's faces, which the potential and the assumed amount of hydrogen set, and the standard errors leave that out. The potential feels no long-range field, and nothing keeps a film unpolarised. So a stack's barriers are for the film's middle, between faces whose own can differ by 2 eV. An insulator that is grown on a sheet may meet it quite differently, and its screening of the sheet's gap isn't included.", "A stack has a gap if r²SCAN gives it over 0.3 eV at its one k-point. The others are averaged in, and the mean is unsound if they are the majority.", "By our own rule, a cell is partly crystallised if its cations' strongest Bragg peak is over half a perfect crystal's. Glassy ones have 0.15 to 0.4 of it, and some lie between.", "The hybrid's gaps of these glasses can miss those of real films by about 2 eV either way. Silica's is 9.9 eV against a measured 8.9 (Afanas'ev and Stesmans, 2000).", "The quick quench leaves defects in some films, such as molecules of water, or silicon with under four anions."], "this_stack": {"electron_barrier_ev": -0.211, "hole_barrier_ev": 3.521, "r2scan_gap_at_one_k_point_ev": 1.633}, "mean_of_all_stacks": {"electron_barrier_ev": -0.047, "hole_barrier_ev": 3.36, "percent_with_a_gap": 100.0}, "partly_crystallised": false, "strongest_bragg_peak_of_the_cations": 0.196, "closest_pair_across_without_hydrogen": {"atoms": "Se–O", "angstrom": 2.84}, "hydrogens_on_no_anion": 0, "oxygens_with_two_or_more_hydrogens": 0, "quench_ps": 15.0, "structure_from_learned_potential": {"lattice_angstrom": [[11.424, 0.0, 0.0], [-5.712, 9.894, 0.0], [0.0, 0.0, 25.928]], "sites_fractional": [["W", 0.1696, 0.679, 0.0641], ["Se", 0.8363, 0.3427, 0.0], ["Se", 0.836, 0.3432, 0.1286], ["W", 0.3366, 0.0095, 0.0641], ["Se", 0.0023, 0.6764, 0.9998], ["Se", 0.0026, 0.6764, 0.1285], ["W", 0.1701, 0.1758, 0.0638], ["Se", 0.8364, 0.8428, 0.0001], ["Se", 0.8365, 0.8431, 0.1286], ["W", 0.3375, 0.51, 0.0643], ["Se", 0.0023, 0.1756, 0.0005], ["Se", 0.0031, 0.1757, 0.1277], ["W", 0.503, 0.8434, 0.0644], ["Se", 0.1696, 0.5113, 0.0016], ["Se", 0.1698, 0.5112, 0.1275], ["W", 0.5041, 0.3426, 0.0635], ["Se", 0.1697, 0.0092, 0.9997], ["Se", 0.17, 0.01, 0.1282], ["W", 0.6697, 0.6766, 0.0643], ["Se", 0.3368, 0.3432, 0.9999], ["Se", 0.3379, 0.3424, 0.1272], ["W", 0.8353, 0.0089, 0.0643], ["Se", 0.5034, 0.6766, 0.0002], ["Se", 0.5024, 0.6761, 0.1285], ["W", 0.6696, 0.1762, 0.0644], ["Se", 0.3371, 0.8436, 0.9997], ["Se", 0.3366, 0.8437, 0.1287], ["W", 0.836, 0.5095, 0.0641], ["Se", 0.5035, 0.1757, 0.9997], ["Se", 0.5028, 0.1763, 0.1285], ["W", 0.003, 0.8428, 0.0642], ["Se", 0.6704, 0.5105, 0.9997], ["Se", 0.6691, 0.5092, 0.1282], ["W", 0.0014, 0.3425, 0.0645], ["Se", 0.6697, 0.0094, 0.0001], ["Se", 0.6694, 0.0096, 0.1288], ["O", 0.1883, 0.7565, 0.7455], ["O", 0.6119, 0.7485, 0.6389], ["O", 0.4192, 0.9388, 0.817], ["Ga", 0.225, 0.243, 0.3729], ["O", 0.9456, 0.5691, 0.3979], ["Ga", 0.8497, 0.6668, 0.3947], ["O", 0.8454, 0.8112, 0.8268], ["O", 0.8114, 0.9055, 0.7248], ["O", 0.4888, 0.887, 0.2557], ["O", 0.418, 0.684, 0.7222], ["Ga", 0.898, 0.2146, 0.6371], ["O", 0.5851, 0.8292, 0.8101], ["O", 0.5461, 0.0903, 0.5171], ["O", 0.4727, 0.8317, 0.4452], ["Ga", 0.613, 0.8512, 0.2752], ["O", 0.5766, 0.4856, 0.6402], ["O", 0.9782, 0.3623, 0.4546], ["Ga", 0.8353, 0.523, 0.788], ["O", 0.6623, 0.1905, 0.7794], ["O", 0.5778, 0.1932, 0.6673], ["O", 0.6435, 0.7142, 0.2484], ["Ga", 0.6842, 0.1874, 0.3779], ["Ga", 0.5988, 0.0032, 0.7877], ["Ga", 0.334, 0.3561, 0.4631], ["Hf", 0.0587, 0.7472, 0.6715], ["Ga", 0.4318, 0.9293, 0.315], ["O", 0.3392, 0.0631, 0.4657], ["O", 0.699, 0.5353, 0.8273], ["Ga", 0.7738, 0.9004, 0.7952], ["O", 0.6057, 0.456, 0.3124], ["Ga", 0.9888, 0.8041, 0.7998], ["O", 0.2451, 0.5912, 0.5201], ["O", 0.4576, 0.3071, 0.7549], ["Ga", 0.5622, 0.3831, 0.3748], ["O", 0.1127, 0.9278, 0.6911], ["O", 0.9112, 0.5412, 0.5154], ["O", 0.9386, 0.2734, 0.2438], ["O", 0.7862, 0.0686, 0.8058], ["Ga", 0.5978, 0.6098, 0.3119], ["O", 0.1946, 0.3648, 0.2133], ["O", 0.1614, 0.3066, 0.4226], ["O", 0.219, 0.2112, 0.3045], ["Ga", 0.9769, 0.8607, 0.5752], ["Ga", 0.5243, 0.2062, 0.4621], ["O", 0.9147, 0.6885, 0.7357], ["O", 0.1502, 0.9585, 0.8054], ["O", 0.1106, 0.157, 0.7147], ["Hf", 0.4478, 0.5555, 0.6692], ["Hf", 0.22, 0.3941, 0.831], ["O", 0.0866, 0.3229, 0.6401], ["O", 0.7563, 0.0353, 0.4811], ["O", 0.3952, 0.3468, 0.3968], ["O", 0.8088, 0.2699, 0.5944], ["Ga", 0.3159, 0.605, 0.3393], ["O", 0.9192, 0.423, 0.7961], ["Ga", 0.5537, 0.4826, 0.7808], ["Hf", 0.184, 0.4328, 0.5773], ["Ga", 0.858, 0.2444, 0.776], ["O", 0.06, 0.5173, 0.5853], ["Ga", 0.5758, 0.949, 0.4994], ["O", 0.2878, 0.8262, 0.656], ["O", 0.1551, 0.7591, 0.46], ["O", 0.1238, 0.8398, 0.3692], ["O", 0.0612, 0.7606, 0.5899], ["O", 0.3075, 0.8494, 0.5475], ["Ga", 0.6245, 0.8675, 0.3976], ["Ga", 0.058, 0.3717, 0.3902], ["O", 0.3946, 0.0586, 0.7317], ["O", 0.4239, 0.5425, 0.4588], ["O", 0.828, 0.8425, 0.5393], ["Ga", 0.4027, 0.8038, 0.5947], ["Ga", 0.0974, 0.5854, 0.7857], ["Ga", 0.6844, 0.909, 0.6785], ["O", 0.8288, 0.0302, 0.6377], ["O", 0.8841, 0.7855, 0.6441], ["O", 0.998, 0.6562, 0.8242], ["O", 0.5996, 0.6051, 0.7278], ["O", 0.6794, 0.1965, 0.3004], ["O", 0.1542, 0.3555, 0.9004], ["O", 0.1491, 0.4302, 0.3259], ["O", 0.4316, 0.5158, 0.8177], ["O", 0.0643, 0.3148, 0.7855], ["O", 0.7837, 0.7205, 0.34], ["Ga", 0.2775, 0.2442, 0.7427], ["O", 0.1313, 0.9645, 0.5237], ["Ga", 0.275, 0.9303, 0.7748], ["Hf", 0.602, 0.1816, 0.5918], ["O", 0.398, 0.527, 0.3014], ["Ga", 0.8651, 0.9094, 0.33], ["O", 0.2508, 0.5922, 0.8178], ["Ga", 0.8638, 0.4582, 0.5849], ["O", 0.2215, 0.5795, 0.4073], ["O", 0.292, 0.7526, 0.3374], ["Ga", 0.3514, 0.6535, 0.4625], ["Hf", 0.1757, 0.9987, 0.3189], ["O", 0.2439, 0.2286, 0.8157], ["Ga", 0.5773, 0.2483, 0.7339], ["O", 0.9999, 0.9313, 0.2875], ["Ga", 0.6573, 0.7556, 0.5685], ["O", 0.8198, 0.9615, 0.3905], ["O", 0.1145, 0.5256, 0.7156], ["O", 0.5774, 0.9567, 0.7163], ["O", 0.7173, 0.277, 0.4467], ["O", 0.9311, 0.8108, 0.4414], ["O", 0.5545, 0.7476, 0.3407], ["O", 0.5318, 0.2123, 0.3869], ["Ga", 0.434, 0.6706, 0.7918], ["O", 0.0562, 0.0415, 0.6018], ["O", 0.5297, 0.9783, 0.6165], ["O", 0.584, 0.9978, 0.3652], ["Hf", 0.7477, 0.5973, 0.681], ["O", 0.3417, 0.0133, 0.2958], ["Hf", 0.1376, 0.9292, 0.4438], ["Ga", 0.6047, 0.5915, 0.4691], ["O", 0.5967, 0.5827, 0.5408], ["Ga", 0.2433, 0.3728, 0.2786], ["Ga", 0.9244, 0.1939, 0.4852], ["O", 0.6662, 0.3752, 0.5713], ["O", 0.4948, 0.3452, 0.4892], ["Hf", 0.9835, 0.9936, 0.6759], ["O", 0.6851, 0.5268, 0.4226], ["O", 0.8771, 0.2438, 0.3625], ["Ga", 0.1482, 0.6973, 0.3906], ["Ga", 0.4559, 0.9945, 0.6795], ["O", 0.9012, 0.2464, 0.7074], ["Ga", 0.8321, 0.1707, 0.2958], ["Ga", 0.8694, 0.4435, 0.4548], ["O", 0.0224, 0.2537, 0.5465], ["O", 0.8775, 0.5508, 0.6458], ["Ga", 0.8424, 0.9102, 0.464], ["O", 0.2646, 0.2967, 0.5284], ["Ga", 0.2692, 0.6773, 0.6937], ["O", 0.1598, 0.0663, 0.3896], ["Ga", 0.1004, 0.134, 0.5398], ["Ga", 0.0995, 0.3482, 0.7126], ["O", 0.3533, 0.4317, 0.6069], ["O", 0.0014, 0.0767, 0.478], ["Hf", 0.4861, 0.3819, 0.5697], ["O", 0.4098, 0.1683, 0.579], ["O", 0.5356, 0.8105, 0.5467], ["O", 0.7869, 0.9913, 0.2864], ["O", 0.7077, 0.4401, 0.7347], ["O", 0.667, 0.7686, 0.4509], ["Ga", 0.3212, 0.0173, 0.5361], ["O", 0.2979, 0.411, 0.7187], ["Hf", 0.1194, 0.6732, 0.5335], ["O", 0.3266, 0.6304, 0.6274], ["H", 0.0961, 0.3115, 0.2145], ["H", 0.6884, 0.2767, 0.2842], ["H", 0.7351, 0.7467, 0.2366], ["H", 0.9854, 0.3655, 0.256], ["H", 0.3967, 0.8767, 0.8454], ["H", 0.7377, 0.6325, 0.8362], ["H", 0.136, 0.4075, 0.925], ["H", 0.1937, 0.1301, 0.822]]}, "structure_after_r2scan": {"lattice_angstrom": [[11.424, 0.0, 0.0], [-5.712, 9.894, 0.0], [0.0, 0.0, 25.928]], "sites_fractional": [["W", 0.1736, 0.6969, 0.064], ["Se", 0.8404, 0.3611, 0.9995], ["Se", 0.8402, 0.3616, 0.1285], ["W", 0.3406, 0.0281, 0.0639], ["Se", 0.0068, 0.6956, 0.9994], ["Se", 0.0068, 0.695, 0.1286], ["W", 0.1745, 0.195, 0.0638], ["Se", 0.8399, 0.8609, 0.9996], ["Se", 0.8396, 0.8605, 0.1287], ["W", 0.341, 0.5275, 0.0641], ["Se", 0.0055, 0.1927, 1.0], ["Se", 0.0062, 0.1925, 0.1276], ["W", 0.5063, 0.8612, 0.0642], ["Se", 0.1737, 0.5295, 0.001], ["Se", 0.1739, 0.5296, 0.1279], ["W", 0.508, 0.3613, 0.0633], ["Se", 0.1736, 0.0279, 0.9995], ["Se", 0.1741, 0.0285, 0.1285], ["W", 0.6733, 0.6945, 0.064], ["Se", 0.3411, 0.3613, 0.9992], ["Se", 0.343, 0.3612, 0.1277], ["W", 0.8389, 0.0265, 0.0641], ["Se", 0.5068, 0.6947, 0.9996], ["Se", 0.5063, 0.6944, 0.1285], ["W", 0.6738, 0.1946, 0.0641], ["Se", 0.3407, 0.8621, 0.9994], ["Se", 0.3403, 0.862, 0.1288], ["W", 0.8408, 0.5283, 0.0638], ["Se", 0.5075, 0.1941, 0.9993], ["Se", 0.5072, 0.195, 0.1283], ["W", 0.0068, 0.8614, 0.0641], ["Se", 0.6746, 0.5288, 0.9992], ["Se", 0.6736, 0.5276, 0.1282], ["W", 0.006, 0.3604, 0.0643], ["Se", 0.6731, 0.0274, 0.9996], ["Se", 0.6732, 0.0276, 0.1288], ["O", 0.189, 0.7534, 0.7454], ["O", 0.6124, 0.7441, 0.6391], ["O", 0.4196, 0.9363, 0.8167], ["Ga", 0.2261, 0.2398, 0.3722], ["O", 0.9458, 0.5655, 0.3983], ["Ga", 0.8502, 0.6636, 0.395], ["O", 0.8447, 0.8072, 0.8266], ["O", 0.8107, 0.9015, 0.7247], ["O", 0.4882, 0.8828, 0.2564], ["O", 0.4187, 0.6799, 0.7222], ["Ga", 0.899, 0.2108, 0.6369], ["O", 0.5851, 0.8256, 0.8095], ["O", 0.5465, 0.0855, 0.517], ["O", 0.4717, 0.8261, 0.4456], ["Ga", 0.613, 0.8467, 0.2744], ["O", 0.5764, 0.4817, 0.6403], ["O", 0.9771, 0.3567, 0.455], ["Ga", 0.8353, 0.5192, 0.7877], ["O", 0.6629, 0.1869, 0.7786], ["O", 0.5769, 0.1885, 0.6668], ["O", 0.6409, 0.7081, 0.2488], ["Ga", 0.6829, 0.1821, 0.3783], ["Ga", 0.5994, 0.0, 0.7878], ["Ga", 0.3322, 0.3507, 0.463], ["Hf", 0.0596, 0.743, 0.6719], ["Ga", 0.4315, 0.9245, 0.3156], ["O", 0.3386, 0.0599, 0.4665], ["O", 0.6975, 0.5286, 0.8268], ["Ga", 0.7731, 0.8963, 0.7955], ["O", 0.6041, 0.4514, 0.3128], ["Ga", 0.9882, 0.8005, 0.8002], ["O", 0.2443, 0.587, 0.5204], ["O", 0.4569, 0.3034, 0.7539], ["Ga", 0.5625, 0.3795, 0.3753], ["O", 0.1122, 0.9232, 0.6908], ["O", 0.9106, 0.5361, 0.5154], ["O", 0.9315, 0.2682, 0.2425], ["O", 0.787, 0.0652, 0.8053], ["Ga", 0.5957, 0.6048, 0.312], ["O", 0.19, 0.3664, 0.2133], ["O", 0.16, 0.3001, 0.4223], ["O", 0.2167, 0.2065, 0.3038], ["Ga", 0.9755, 0.8558, 0.5754], ["Ga", 0.5237, 0.2023, 0.4625], ["O", 0.9147, 0.6853, 0.7356], ["O", 0.1496, 0.955, 0.8051], ["O", 0.11, 0.1521, 0.7144], ["Hf", 0.4472, 0.551, 0.6694], ["Hf", 0.2187, 0.3913, 0.8317], ["O", 0.0874, 0.3198, 0.6399], ["O", 0.7553, 0.0292, 0.4822], ["O", 0.3953, 0.3446, 0.3966], ["O", 0.8082, 0.2648, 0.5943], ["Ga", 0.3123, 0.5981, 0.3396], ["O", 0.9192, 0.4195, 0.795], ["Ga", 0.5517, 0.4775, 0.7809], ["Hf", 0.1838, 0.4277, 0.5769], ["Ga", 0.8588, 0.2408, 0.776], ["O", 0.0588, 0.5127, 0.5853], ["Ga", 0.5743, 0.9431, 0.4996], ["O", 0.2879, 0.8216, 0.6558], ["O", 0.1552, 0.755, 0.4602], ["O", 0.124, 0.8364, 0.3697], ["O", 0.0612, 0.7568, 0.5901], ["O", 0.3073, 0.8451, 0.5477], ["Ga", 0.6232, 0.8616, 0.3975], ["Ga", 0.0551, 0.3641, 0.3904], ["O", 0.3942, 0.0542, 0.7314], ["O", 0.4228, 0.5371, 0.4601], ["O", 0.8273, 0.8383, 0.5393], ["Ga", 0.4018, 0.7987, 0.595], ["Ga", 0.0968, 0.5816, 0.7856], ["Ga", 0.6838, 0.9054, 0.6782], ["O", 0.8284, 0.026, 0.6375], ["O", 0.8835, 0.7816, 0.6437], ["O", 0.9979, 0.6525, 0.8236], ["O", 0.599, 0.6007, 0.7281], ["O", 0.676, 0.1894, 0.3014], ["O", 0.1484, 0.3614, 0.8997], ["O", 0.1467, 0.4241, 0.3267], ["O", 0.4302, 0.5112, 0.8174], ["O", 0.0644, 0.3111, 0.7853], ["O", 0.782, 0.7155, 0.3408], ["Ga", 0.2764, 0.2404, 0.7428], ["O", 0.13, 0.9592, 0.5238], ["Ga", 0.2748, 0.9271, 0.7748], ["Hf", 0.602, 0.1759, 0.5915], ["O", 0.3953, 0.5205, 0.3024], ["Ga", 0.8634, 0.9042, 0.3306], ["O", 0.2504, 0.5878, 0.8164], ["Ga", 0.863, 0.4535, 0.5853], ["O", 0.2211, 0.5744, 0.4079], ["O", 0.2912, 0.747, 0.3378], ["Ga", 0.3508, 0.6485, 0.463], ["Hf", 0.1755, 0.9958, 0.3184], ["O", 0.2441, 0.2261, 0.8156], ["Ga", 0.5773, 0.2449, 0.7335], ["O", 0.9978, 0.9242, 0.2884], ["Ga", 0.6569, 0.7515, 0.5687], ["O", 0.8186, 0.9564, 0.3913], ["O", 0.114, 0.5224, 0.7151], ["O", 0.5776, 0.953, 0.7163], ["O", 0.7169, 0.2725, 0.4471], ["O", 0.9311, 0.8072, 0.4419], ["O", 0.5553, 0.7436, 0.3405], ["O", 0.5313, 0.2086, 0.3875], ["Ga", 0.434, 0.6669, 0.792], ["O", 0.0546, 0.0365, 0.6018], ["O", 0.5306, 0.9733, 0.6165], ["O", 0.582, 0.9926, 0.3669], ["Hf", 0.7477, 0.5944, 0.681], ["O", 0.342, 0.0088, 0.297], ["Hf", 0.1382, 0.926, 0.4434], ["Ga", 0.6039, 0.5858, 0.4696], ["O", 0.5977, 0.5787, 0.5412], ["Ga", 0.2396, 0.3685, 0.2778], ["Ga", 0.9226, 0.188, 0.4856], ["O", 0.6659, 0.3702, 0.5716], ["O", 0.4945, 0.3417, 0.4894], ["Hf", 0.9826, 0.9893, 0.6761], ["O", 0.6858, 0.5223, 0.423], ["O", 0.8753, 0.238, 0.3624], ["Ga", 0.1483, 0.6934, 0.3909], ["Ga", 0.4566, 0.9908, 0.6795], ["O", 0.9009, 0.2431, 0.707], ["Ga", 0.8295, 0.1663, 0.2952], ["Ga", 0.8691, 0.4392, 0.4548], ["O", 0.021, 0.2488, 0.5467], ["O", 0.877, 0.5472, 0.6457], ["Ga", 0.8408, 0.9048, 0.4642], ["O", 0.2626, 0.2915, 0.5284], ["Ga", 0.2701, 0.6738, 0.6943], ["O", 0.1639, 0.0639, 0.3895], ["Ga", 0.0989, 0.1289, 0.5399], ["Ga", 0.0991, 0.3454, 0.7125], ["O", 0.3534, 0.4279, 0.6067], ["O", 0.0002, 0.0718, 0.4781], ["Hf", 0.4866, 0.3784, 0.5701], ["O", 0.4102, 0.1641, 0.579], ["O", 0.5341, 0.8046, 0.5468], ["O", 0.7859, 0.9869, 0.2876], ["O", 0.7081, 0.436, 0.7341], ["O", 0.6656, 0.7625, 0.4509], ["Ga", 0.3192, 0.0124, 0.5367], ["O", 0.297, 0.4066, 0.7181], ["Hf", 0.1184, 0.6689, 0.5338], ["O", 0.3262, 0.6256, 0.6276], ["H", 0.0913, 0.3132, 0.2144], ["H", 0.6745, 0.2614, 0.2824], ["H", 0.7264, 0.7343, 0.2322], ["H", 0.9668, 0.3623, 0.2509], ["H", 0.4003, 0.8864, 0.8486], ["H", 0.7339, 0.6233, 0.8382], ["H", 0.1423, 0.4154, 0.9272], ["H", 0.1935, 0.1282, 0.8226]]}, "definitions": "The barrier for holes is the channel's valence edge less the insulator's, and that for electrons is the insulator's conduction edge less the channel's. By our own rule, the glass's valence edge passes over one filled level for every 20 anions, which in oxides usually puts it 0.2 to 0.7 eV under the highest, and with nitrogen can put it further. Its conduction edge passes over up to as many empty levels that are spread over fewer than ten atoms.", "run_times": ["r²SCAN and HSE06 on the channel in our DFT code, 2 runs (3 to 12 atoms): 24 to 45 s each on 16 vCPUs (AMD EPYC, Intel Xeon).", "melt, quench and vibrations of the glass with PET-MAD, 6 runs (117 atoms): 2,492 to 3,789 s each on 4 vCPUs (AMD EPYC).", "r²SCAN relaxation of the glass in our DFT code, 6 runs (117 atoms): 137 to 521 s each on 16 vCPUs (AMD EPYC, Intel Xeon).", "levels of the glass in our DFT code, once with HSE06 and twice with dielectric-dependent PBE0, 6 runs (117 atoms): 489 to 868 s each on 16 vCPUs (AMD EPYC).", "melt and quench of the film with PET-MAD, 16 runs (155 atoms): 986 to 3,348 s each on 4 vCPUs (AMD EPYC, Intel Xeon).", "relaxation of the sheet on the film with PET-MAD and D3, 16 runs (191 atoms): 462 to 905 s each on 4 vCPUs (AMD EPYC, Intel Xeon).", "r²SCAN+rVV10 relaxation of the stack in our DFT code, 16 runs (191 atoms): 114 to 314 s each on 16 vCPUs (AMD EPYC, Intel Xeon)."]}